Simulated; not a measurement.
{"formula": "AgAlP2Se6", "space_group": "C2", "property": "Pockels effect", "method": {"name": "r²SCAN perturbation theory for χ⁽²⁾, the Raman tensors and the Born charges, and r²SCAN+rVV10 finite displacements for the vibrations at Γ, in a clamped cell at 0 K and at low optical frequency", "program": "The DFT code, with our own scripts for combining those by Veithen, Gonze and Ghosez's formula", "known_error": "In our tests on three crystals whose gaps in r²SCAN are under 1.5 eV, CdSe's r was 0.9 times the measured one, GaAs's 1.4 times, and CuCl's had the wrong sign."}, "notes": ["r is in Voigt's notation, with x along a, y along b and z normal to both. Symmetry gives the entries that aren't listed, and all change sign in the inverted crystal.", "Each largest value is over all polarisations of the light and directions of the field. The field's sense, which isn't given, is the one that makes r positive, and its parts' signs follow that.", "A field E changes the refractive index n by −n³rE/2.", "The electrons' and the ions' parts are given for the six largest entries only.", "The remaining notes are on the crystal's structure and ground state.", "r²SCAN+rVV10 puts Cu's and Ag's filled d levels too high, so such a compound's gap is typically 0.6 to 1.1 eV too narrow, and can close."], "structure": {"cell": {"a": 6.341, "b": 10.994, "c": 7.059, "beta": 106.72}, "sites": [["Ag", "2a", 0, 0, 0], ["Al", "2a", 0, 0.6662, 0], ["P", "4c", 0.0528, 0.3334, 0.1644], ["Se", "4c", 0.2189, 0.5093, 0.2535], ["Se", "4c", 0.225, 0.6756, 0.7502], ["Se", "4c", 0.2465, 0.8146, 0.2508]], "relaxed_in": "r²SCAN+rVV10", "starting_structure": "a calculated one from the Materials Project"}, "values": {"largest_r_pm_per_V": 4.05, "largest_n3r_pm_per_V": 111, "largest_n3r_over_the_permittivity_along_the_field_pm_per_V": 8.11, "of_the_largest_r": {"light_polarised": "at θ = 89° from z and φ = 30° from x", "field": "at θ = 90° from z and φ = 30° from x", "electrons_part_pm_per_V": 3.74, "ions_part_pm_per_V": 0.31, "clamped_permittivity_along_the_field": 14.3, "vibrations_that_give_most": [{"frequency_cm-1": 112, "part_pm_per_V": 0.64, "kinetic_energy": "92% on Se"}, {"frequency_cm-1": 242, "part_pm_per_V": -0.29, "kinetic_energy": "82% on Al and 16% on Se"}, {"frequency_cm-1": 165, "part_pm_per_V": 0.29, "kinetic_energy": "92% on Se"}]}, "of_the_largest_n3r_over_the_permittivity": {"light_polarised": "at θ = 89° from z and φ = 33° from x", "field": "at θ = 50° from z and φ = 26° from x", "refractive_index": 3.018, "r_pm_per_V": 3.12, "electrons_part_pm_per_V": 2.88, "ions_part_pm_per_V": 0.24, "clamped_permittivity_along_the_field": 10.6, "vibrations_that_give_most": [{"frequency_cm-1": 112, "part_pm_per_V": 0.54, "kinetic_energy": "92% on Se"}, {"frequency_cm-1": 242, "part_pm_per_V": -0.25, "kinetic_energy": "82% on Al and 16% on Se"}]}, "r_pm_per_V": {"r12": 4.02, "r61": 4.01, "r22": -3.72, "r32": 0.85, "r43": 0.32, "r41": 0.21, "r52": -0.05, "r63": 0.03}, "electrons_parts_pm_per_V": {"r12": 3.73, "r61": 3.72, "r22": -3.53, "r32": 0.52, "r43": 0.28, "r41": 0.06}, "ions_parts_pm_per_V": {"r12": 0.29, "r61": 0.3, "r22": -0.19, "r32": 0.33, "r43": 0.04, "r41": 0.14}, "refractive_indices_for_light_polarised": {"along z": 2.215, "along a": 3.017, "along b": 3.023}}, "ground_state": {"method": "r²SCAN+rVV10", "program": "dft", "energy_above_hull_meV_per_atom": 0, "magnetic_order": "none"}, "notes_on_the_results": {"notes": ["The electrons' response keeps r²SCAN's own gap, which is about 1.5 eV on its k-mesh, though a mesh can miss the band edges. The cell is clamped, as above its acoustic resonances, so the part that a piezoelectric strain adds is left out.", "The product n³r is largest for about the same light and field as r."]}, "run_times": {"this_property": ["r²SCAN DFPT Raman tensors and χ⁽²⁾ with their ground state (10 atoms, 4×4×4 k-mesh, 6×6×6 k-mesh for the density and further k-points of its own for the field's response): 7.8 min on 16 vCPUs (AMD EPYC).", "r²SCAN+rVV10 finite-difference Γ-point phonons with their ground state (10 atoms, 80 k-points): 2.0 min on 16 vCPUs (AMD EPYC).", "r²SCAN DFPT permittivity and Born charges with their ground state (10 atoms, 80 k-points, further k-points of its own for the field's response): 43 s on 16 vCPUs (AMD EPYC).", "Together these used 2.8 vCPU-hours."]}}